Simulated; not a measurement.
{"formula": "CsIn2VCl6", "space_group": "P2_1/c", "property": "electric field gradients and quadrupole couplings", "method": {"name": "r²SCAN+U+rVV10 (U = 1 eV on V)", "program": "dft", "known_error": "In our tests on 74 crystals, none a known magnet or with a U, 83 quadrupole couplings lay typically 10% from the measured ones, but small ones can be far off, and in four salts with nearly degenerate d orbitals Fe's Mössbauer splittings were mostly 1.6 to 3 times too large."}, "notes": ["The gradients are for atoms at rest. Vzz is the tensor's principal value of largest size. A coupling is the size of eQVzz/h, for the isotope's tabulated quadrupole moment Q (Stone, IAEA, INDC(NDS)-0833, 2021). A site's number counts its element's sites in the structure's order.", "Spin–orbit coupling is left out, which can move the gradients at and beside In. In our tests it moved some heavy elements' by next to nothing, and Bi's in Bi₂Se₃ by over half.", "The gradients are those of the magnetic state, whose order, uneven filling of the orbitals or slight distortion can give a site a gradient or an asymmetry that the structure's symmetry forbids. Where it makes a site's atoms differ, the largest is given. An NQR line leaves out the hyperfine field of that order, which would split it.", "The remaining notes are on the crystal's structure and ground state.", "In our tests on five chlorides and bromides, the gap in r²SCAN with a U was up to 1.5 eV too narrow.", "r²SCAN+U+rVV10 can choose the wrong magnetic order, or give one to a crystal that really has none."], "caution": "Some of these results are doubtful; see the notes after them.", "values": {"sites": {"Cs": {"Vzz_1e21_V_per_m2": 9.86, "asymmetry": 0.09, "isotope": "133Cs", "quadrupole_coupling_size_MHz": 0.818, "highest_NQR_line_MHz": 0.175}, "In": {"Vzz_1e21_V_per_m2": 3.44, "asymmetry": 0.57, "isotope": "115In", "quadrupole_coupling_size_MHz": 64.2, "highest_NQR_line_MHz": 10.4}, "V": {"Vzz_1e21_V_per_m2": -7.03, "asymmetry": 0.6, "isotope": "51V", "quadrupole_coupling_size_MHz": 8.84, "highest_NQR_line_MHz": 1.82}, "Cl1": {"Vzz_1e21_V_per_m2": 5.72, "asymmetry": 0.91, "Vzz_axis": "towards a neighbouring V", "isotope": "35Cl", "quadrupole_coupling_size_MHz": 11.3, "highest_NQR_line_MHz": 6.39}, "Cl2": {"Vzz_1e21_V_per_m2": -7.18, "asymmetry": 0.78, "Vzz_axis": "at 87° to its shortest bond (to V)", "isotope": "35Cl", "quadrupole_coupling_size_MHz": 14.2, "highest_NQR_line_MHz": 7.77}, "Cl3": {"Vzz_1e21_V_per_m2": 6.36, "asymmetry": 0.83, "Vzz_axis": "towards a neighbouring V", "isotope": "35Cl", "quadrupole_coupling_size_MHz": 12.6, "highest_NQR_line_MHz": 6.96}}}, "structure": {"cell": {"a": 6.738, "b": 8.917, "c": 11.638, "beta": 124.91}, "sites": [["Cs", "2a", 0, 0, 0], ["In", "4e", 0.2478, 0.0031, 0.7486], ["V", "2d", 0.5, 0, 0.5], ["Cl", "4e", 0.1881, 0.1366, 0.4978], ["Cl", "4e", 0.2003, 0.6649, 0.8284], ["Cl", "4e", 0.4586, 0.1625, 0.3214]], "relaxed_in": "r²SCAN+U+rVV10 (U = 1 eV on V)", "starting_structure": "a calculated one from the Alexandria database"}, "ground_state": {"method": "r²SCAN+U+rVV10", "program": "dft", "energy_above_hull_meV_per_atom": 106, "magnetic_order": "ferromagnetic"}, "notes_on_the_results": {"notes": ["By Löwdin's projections, Cl1's p orbital along the axis of Vzz holds 1.76 electrons, and the two across it 1.83 each on average; Cl2's p orbital along the axis of Vzz holds 1.90 electrons, and the two across it 1.77 each on average; Cl3's p orbital along the axis of Vzz holds 1.76 electrons, and the two across it 1.85 each on average. These counts move charge from anions to cations, so they compare only between sites with like neighbours, and to about 0.03 electron. In our tests an imbalance of under 0.2 electron followed the gradient poorly.", "Where the asymmetry is near 1, Vzz's sign and axis say little.", "The remaining notes are on the crystal's structure and ground state.", "The electrons with a U may settle in several states, and this is the lowest that a search found in this cell."]}, "run_times": {"this_property": ["r²SCAN+U+rVV10 single point with electric field gradients (20 atoms, 96 k-points, spin-polarised): 83 s on 16 vCPUs (Intel Xeon).", "r²SCAN+U+rVV10 single point (20 atoms, 96 k-points, spin-polarised): 2.6 min on 16 vCPUs (Intel Xeon).", "Together these used 64 vCPU-minutes."]}}